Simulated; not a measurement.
{"formula": "MgPtSn2", "space_group": "P2_1/m", "property": "plasma frequency and Fermi velocity", "method": {"name": "r²SCAN", "program": "The DFT code and BoltzTraP2 26.3.1", "known_error": "In our tests on 28 metals, its plasma frequencies missed the measured ones by 13% in the median and were mostly too high, most of all in the magnets Fe and FeSn, at 1.7 and 2.6 times the measured."}, "notes": ["BoltzTraP2 interpolated the bands from 923 irreducible k-points. The sums over the Fermi surface are at 300 K, without spin–orbit coupling. The plasma frequency is Drude's, unscreened. All electrons are taken to have one mean free path λ, which isn't calculated. Correlations that make electrons heavier are left out.", "The remaining notes are on the crystal's structure and ground state.", "r²SCAN puts grey tin, the reference for Sn, about 0.1 eV per atom too far below white tin, the metal (against the real difference in Mehl et al., arXiv:2010.07168). So a metal's formation energy can be about 0.1 eV too high for each Sn atom, as our fit to measured intermetallics also finds, with a wide scatter. That changes its energy above the hull only where elemental Sn is a competing phase."], "values": {"plasma_frequency_eV": 4.71, "rms_fermi_velocity_1e5_m_per_s": 7.86, "resistivity_times_mean_free_path_1e-16_ohm_m2": 18.8, "lowest_plasma_frequency_eV": 3.79, "highest_plasma_frequency_eV": 5.17, "resistivity_times_mean_free_path_along_best_axis_1e-16_ohm_m2": 15.9, "resistivity_times_mean_free_path_along_worst_axis_1e-16_ohm_m2": 28.2}, "structure": {"cell": {"a": 4.159, "b": 8.26, "c": 5.305, "beta": 110}, "sites": [["Mg", "2e", 0.0669, 0.25, 0.1368], ["Pt", "2e", 0.7726, 0.25, 0.5599], ["Sn", "4f", 0.3474, 0.0472, 0.7191]], "relaxed_in": "r²SCAN", "starting_structure": "a calculated one from the Alexandria database"}, "ground_state": {"method": "r²SCAN", "program": "dft", "energy_above_hull_meV_per_atom": 138, "magnetic_order": "none"}, "notes_on_the_results": {"notes": ["The plasma frequency is 5.17 eV along b, 5.04 at 21° from [101] and 3.79 at 6° from [10−1], with a root mean square of 4.71. On their own k-mesh, these sums have 0.29 states per eV and atom at the Fermi level.", "The resistivity times λ is 15.9 × 10⁻¹⁶ Ω m² along b, 16.3 at 21° from the normal to the bc plane and 28.2 at 9° from [10−1], with a harmonic mean of 18.8."]}, "run_times": {"this_property": ["r²SCAN single point with band energies, 5 runs (8 atoms, 264 k-points): from 14 s (bands at 138 k-points) to 27 s (bands at 923 k-points) on 16 vCPUs (Intel Xeon), summing to 1.7 min.", "BoltzTraP2, band interpolation and Boltzmann transport, 3 runs (8 atoms): from 6 s (4 bands, 138 irreducible k-points) to 7 s (5 bands, 923 irreducible k-points) on 4 vCPUs (AMD EPYC), summing to 20 s.", "Together these used 29 vCPU-minutes."]}}